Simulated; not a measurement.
{"formula": "Cs2PbI2Br2", "space_group": "I4/mmm", "property": "effective masses", "method": {"name": "r²SCAN+rVV10 without spin–orbit coupling or phonons, as the bare bands' conductivity masses, averaged over each edge's carriers at 300 K", "program": "The DFT code and BoltzTraP2 26.3.1", "known_error": "Without spin–orbit coupling, masses in compounds of Tl, Pb, Bi, Po or At can be far off, and in our tests on two lead chalcogenides were about four times the measured ones or more."}, "notes": ["A carrier's mass is the harmonic mean over directions.", "The distance to the next band is the least at one k-point, among the states within 0.1 eV of the edge.", "Spin–orbit coupling on its heavy atoms can change the masses markedly.", "Values are capped at 50 mₑ. A heavier mass is only rough, and the interpolation's noise can make it far too light.", "Coordinates of k are in the reciprocal axes of the conventional cell.", "The remaining notes are on the crystal's structure and ground state.", "Without spin–orbit coupling, the gap in r²SCAN+rVV10 of a halide of Tl or Pb is typically about 10% too narrow.", "With spin–orbit coupling a gap in r²SCAN+rVV10 is usually too narrow, so it needn't be nearer the real one than the gap without."], "values": {"electron_mass_mₑ": 0.33, "electron_masses_by_direction_mₑ": {"in the ab plane": 0.23, "along c": 3.3}, "electron_density_of_states_mass_mₑ": 0.74, "effective_density_of_conduction_states_at_300_K_per_cm3": 1.6e+19, "conduction_bottom_at": "zone-boundary point k = (0.5, 0.5, 0)", "distance_to_the_next_conduction_band_eV": 0.0, "hole_mass_mₑ": 0.38, "hole_masses_by_direction_mₑ": {"in the ab plane": 0.26, "along c": "over 50"}, "hole_density_of_states_mass_mₑ": 1.0, "effective_density_of_valence_states_at_300_K_per_cm3": 2.6e+19, "valence_top_at": "zone-boundary point k = (0.5, 0.5, 0)", "distance_to_the_next_valence_band_eV": 0.75}, "structure": {"cell": {"a": 5.857, "c": 19.002}, "sites": [["Cs", "4e", 0, 0, 0.3675], ["Pb", "2a", 0, 0, 0], ["I", "4e", 0, 0, 0.1683], ["Br", "4c", 0, 0.5, 0]], "relaxed_in": "r²SCAN+rVV10", "starting_structure": "a calculated one, made by putting other elements into a structure from the Materials Project or the Crystallography Open Database and relaxing it with the learned potential PET-OMat"}, "ground_state": {"method": "r²SCAN+rVV10", "program": "dft", "energy_above_hull_meV_per_atom": 14, "magnetic_order": "none"}, "notes_on_the_results": {"notes": ["Holes, whose edge lies at the zone-boundary point k = (0.5, 0.5, 0): 0.26 mₑ in the ab plane and 740 along c, with a harmonic mean of 0.38. Their density-of-states mass, with all bands and valleys, is 1.03 mₑ. At the edge's own wavevector, the next band lies 0.84 eV lower. Among the states within 0.1 eV of the edge, that vertical distance falls to about 0.75 eV."]}, "run_times": {"this_property": ["r²SCAN+rVV10 single point with band energies (7 atoms, 32 k-points, bands at 20 k-points): 17 s on 4 vCPUs (Intel Xeon).", "r²SCAN+rVV10 single point with band energies, 5 runs (7 atoms, 32 k-points): from 5 s (bands at 83 k-points) to 14 s (bands at 175 k-points) on 16 vCPUs, summing to 47 s.", "BoltzTraP2, band interpolation and Boltzmann transport (7 atoms, 3 bands, 508 irreducible k-points): 10 s on 4 vCPUs (AMD EPYC).", "Together these used 14 vCPU-minutes."]}}